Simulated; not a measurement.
{"formula": "Ge3N4", "space_group": "I-43d", "property": "large polarons", "method": {"name": "r²SCAN, by Fröhlich's model and Feynman's solution of it, from the band masses, the Born charges and the vibrations at Γ", "program": "dft", "known_error": "In our tests on six simple semiconductors and halides, the electrons' coupling lay within 20% of the value that follows from measurements in five (listed by Devreese, arXiv:cond-mat/0004497) and was half of it in CuCl (whose measured phonon we took from memory), and holes, edges of d or f bands and compounds of Pb, Bi or Po weren't tested."}, "notes": ["Masses are in electron masses, at the polar phonons' energy from each band edge, and α is the Fröhlich coupling. The model leaves out short-range forces, which can trap a carrier whatever its α.", "Here k is in the reciprocal vectors of the cell that is given.", "The remaining notes are on the crystal's structure and ground state.", "A real form can lie above another if it is made at high pressure or temperature. DFT can also misrank two forms, as r²SCAN puts rutile above anatase, and hcp Co above bcc.", "The gap in r²SCAN is typically 20 to 30% too narrow, by our tests."], "caution": "The crystal's structure or ground state is in some doubt; see the notes after the results.", "values": {"electron_frohlich_coupling": 0.641, "electron_polaron_binding_meV": 50, "electron_polaron_mass_m_e": 0.25, "hole_frohlich_coupling": null, "hole_polaron_binding_meV": null, "hole_polaron_mass_m_e": null, "mean_longitudinal_polar_phonon_meV": 78}, "structure": {"cell": {"a": 6.806}, "sites": [["Ge", "12a", 0.375, 0, 0.25], ["N", "16c", 0.2227, 0.2227, 0.2227]], "relaxed_in": "r²SCAN", "starting_structure": "a calculated one from the Alexandria database"}, "ground_state": {"method": "r²SCAN", "program": "dft", "energy_above_hull_meV_per_atom": 58, "magnetic_order": "none"}, "notes_on_the_results": {"notes": ["ε∞ is 5.31 and ε₀ is 11.1, and 1/ε∞ − 1/ε₀, as a mean over directions, is 0.0984. The longitudinal polar modes that screen most lie between 36 and 110 meV. One mean stands for them only roughly.", "Electrons, at Γ: the conductivity mass is 0.23, and α uses ⟨√m⟩² = 0.23. Summed over the polar modes, α is 0.64, and with a mean phonon of 78 meV the length √(ħ/2mω) is 14.7 Å. The polaron is bound by 50.2 meV, and its mass is 0.25.", "Holes, at a point near k = (0.43, 0.43, 0): the conductivity mass is 2.4, and α uses ⟨√m⟩² = 4.6, over 2 bands. Summed over the polar modes, α is 2.90, and with a mean phonon of 78 meV the length √(ħ/2mω) is 3.3 Å. The polaron is bound by 234 meV, and its mass is 7.2. With the band's anisotropy, the coupling is taken to add to the polaron's mass as α = 4.44 would in a round band. The bands' mixing, which is left out, would make the polaron heavier. By direction and band, the masses run from about 0.62 to 32 or more, so one mass stands for them only roughly. So heavy a carrier, with so short a length, may really be a small polaron, which this model doesn't describe. None of these numbers for the holes counts as a value, since in r²SCAN another valley at a point near k = (0.66, 0.34, 0.34), or a flat stretch of the band, lies within 0.05 eV of their edge, and the model leaves that out.", "The remaining notes are on the crystal's structure and ground state.", "The crystal lies 58 meV per atom above another structure of this formula, one from the Materials Project in space group P31c."]}, "run_times": {"this_property": ["r²SCAN DFPT Γ-point phonons, permittivity and Born charges with their ground state (14 atoms, 5×5×5 k-mesh, further k-points of its own for the field's response): 24 s on 16 vCPUs (AMD EPYC).", "r²SCAN single point with band energies, 4 runs (14 atoms, 4×4×4 k-mesh): from 6 s (bands at 12 k-points) to 20 s (bands at 91 k-points) on 4 vCPUs, summing to 58 s.", "Together these used 10 vCPU-minutes."]}}